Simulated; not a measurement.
{"formula": "Au5Sn", "space_group": "R32", "property": "phonon spectrum", "method": {"name": "harmonic phonons by finite displacements in r²SCAN", "program": "The DFT code for the forces and phonopy 4.13 for the dynamical matrices, with our own scripts for the force constants, their interpolation and the sums", "known_error": "In our tests on crystals that r²SCAN makes metals without moments, the entropy at 298 K was typically 2% from the measured one and at worst 13% too low (13 crystals), the highest optical frequency at Γ, without any longitudinal shift, typically 4% and at worst 14% (14), and the zone's boundary wasn't tested. Those tests had phonopy's usual interpolation, and not this one, which hasn't been tested against measurement. It's least sure for the softest sound waves, which it can make too stiff or too soft, and so for the displacements, above all in layers, chains or molecules."}, "notes": ["The force constants are from frozen waves at 8 distinct wavevectors, on a superlattice that is at least 15 Å across.", "The electrons are smeared by 0.15 eV, which weakens any anomaly that comes from the Fermi surface.", "The sums over the modes are given whether or not the crystal survives to each temperature, and leave out anharmonicity, thermal expansion and the electrons' part.", "The k-points can move a metal's low modes far: in our tests a denser mesh raised one by half in one metal, and made a large imaginary one real in another.", "An instability that the Fermi surface causes between the calculated wavevectors could be missed, as could a weak one to a uniform strain.", "The Debye temperature is that of a Debye spectrum with the same mean frequency, and can lie far from the usual one, which rests on the sound waves.", "Wavevectors q are in the reciprocal axes of the conventional cell.", "The values leave out spin–orbit coupling."], "values": {"has_imaginary_modes": false, "highest_frequency_cm-1": 133, "optical_frequencies_at_gamma_cm-1": [34, 34, 54, 54, 54, 54, 80, 80, 97, 97, 101, 106, 108, 108, 133], "frequencies_at_zone_boundary_cm-1": {"q = (0, 0, 3/2)": [26, 26, 32, 32, 55, 57, 57, 71, 75, 75, 83, 94, 95, 100, 100, 105, 105, 116], "q = (1/2, 0, 1/2)": [27, 30, 36, 38, 49, 50, 50, 51, 61, 65, 72, 83, 90, 110, 113, 116, 123, 130], "q = (0, 1/2, 1)": [27, 28, 37, 42, 45, 50, 55, 55, 58, 66, 71, 87, 95, 107, 110, 116, 120, 127]}, "dispersion_cm-1": {"(ζ, 0, 0)": {"ζ = 0": [0, 0, 0, 34, 34, 54, 54, 54, 54, 80, 80, 97, 97, 101, 106, 108, 108, 133], "ζ = 3/8*": [23, 27, 38, 41, 45, 50, 53, 58, 63, 65, 71, 74, 84, 110, 117, 119, 121, 128], "ζ = 3/4": [24, 28, 35, 41, 46, 50, 54, 58, 64, 73, 78, 83, 90, 98, 112, 117, 118, 123], "ζ = 9/8*": [22, 24, 33, 37, 48, 53, 60, 64, 70, 74, 80, 86, 88, 98, 108, 113, 114, 120], "ζ = 3/2": [27, 28, 37, 42, 45, 50, 55, 55, 58, 66, 71, 87, 95, 107, 110, 116, 120, 127]}, "(ζ, ζ, 0)": {"ζ = 0": [0, 0, 0, 34, 34, 54, 54, 54, 54, 80, 80, 97, 97, 101, 106, 108, 108, 133], "ζ = 1/6*": [21, 22, 35, 44, 48, 50, 54, 59, 62, 64, 70, 76, 80, 111, 114, 121, 124, 125], "ζ = 1/4": [27, 30, 35, 42, 43, 50, 51, 58, 60, 68, 73, 77, 92, 113, 113, 116, 123, 124], "ζ = 1/3*": [29, 34, 38, 39, 45, 46, 49, 57, 59, 70, 73, 93, 103, 104, 111, 114, 121, 122], "ζ = 1/2": [27, 28, 37, 42, 45, 50, 55, 55, 58, 66, 71, 87, 95, 107, 110, 116, 120, 127]}, "(0, 0, ζ)": {"ζ = 0": [0, 0, 0, 34, 34, 54, 54, 54, 54, 80, 80, 97, 97, 101, 106, 108, 108, 133], "ζ = 3/8*": [9, 10, 25, 32, 36, 51, 52, 59, 61, 76, 84, 91, 97, 101, 105, 107, 110, 131], "ζ = 3/4*": [17, 18, 32, 35, 47, 49, 54, 62, 70, 74, 83, 90, 91, 103, 104, 107, 110, 125], "ζ = 9/8*": [23, 24, 32, 33, 51, 53, 62, 68, 74, 77, 78, 88, 95, 103, 104, 104, 108, 118], "ζ = 3/2": [26, 26, 32, 32, 55, 57, 57, 71, 75, 75, 83, 94, 95, 100, 100, 105, 105, 116]}}, "density_of_states": {"bin_width_cm-1": 10, "percent_of_modes": [0, 1, 6, 11, 13, 13, 9, 7, 6, 4, 6, 13, 9, 0]}, "mean_frequency_cm-1": 72, "mean_frequency_by_element_cm-1": {"Au": 67, "Sn": 94}, "debye_temperature_of_the_mean_frequency_K": 138, "widest_gap_cm-1": 0, "zero_point_energy_meV_per_atom": 13.3, "vibrational_free_energy_meV_per_atom": {"50 K": 10, "100 K": -1, "200 K": -39, "298 K": -90, "600 K": -291, "1000 K": -617}, "vibrational_entropy_J_per_K_mol_atoms": {"50 K": 14.2, "100 K": 28.3, "200 K": 44.6, "298 K": 54.4, "600 K": 71.7, "1000 K": 84.5}, "isochoric_heat_capacity_J_per_K_mol_atoms": {"50 K": 17.5, "100 K": 22.5, "200 K": 24.3, "298 K": 24.6, "600 K": 24.9, "1000 K": 24.9}, "isochoric_specific_heat_at_298_K_J_per_g_K": 0.134, "mean_on_site_force_constant_N_per_m": {"Au": 64, "Sn": 68}, "rms_displacement_along_one_axis_at_298_K_Å": {"Au": 0.131, "Sn": 0.118}, "rms_displacement_along_one_axis_at_0_K_Å": {"Au": 0.04, "Sn": 0.043}, "rms_displacement_by_axis_at_298_K_Å": {"Au": {"c": 0.124, "perpendicular to c": 0.135}, "Sn": {"c": 0.119, "perpendicular to c": 0.117}}}, "structure": {"cell": {"a": 5.133, "c": 14.511}, "sites": [["Au", "6c", 0, 0, 0.1698], ["Au", "9d", 0.6716, 0, 0], ["Sn", "3b", 0, 0, 0.5]], "relaxed_in": "r²SCAN", "starting_structure": "a measured one from the Crystallography Open Database"}, "ground_state": {"method": "r²SCAN", "program": "dft", "energy_above_hull_meV_per_atom": 36, "magnetic_order": "none"}, "notes_on_the_results": {"notes": ["For the interpolation, each force constant is shared among its pair's periodic images, with weights that fall as the seventh power of their distance, and the shares are then adjusted to meet Born and Huang's conditions of rotational invariance and zero stress. That leaves the modes at the superlattice's own wavevectors as they were calculated.", "The zone's boundary is listed only where a wave doubles the cell. The softest mode there has 100% of its kinetic energy on Au, and moves the atoms mostly perpendicular to c. Au moves furthest.", "The spectrum has no gap wider than 6 cm⁻¹.", "The dispersion's lines are in the reciprocal axes of the conventional cell, and run from Γ up to the wave that doubles the primitive cell. A point with * is interpolated, which is least sure for the lowest branches, and can make a real mode imaginary, or an imaginary one real."]}, "run_times": {"this_property": ["r²SCAN single point (6 atoms, 1,024 k-points): 44 s on 4 vCPUs (Intel Xeon).", "r²SCAN single point, 67 runs: from 14 s (6 atoms, 1,024 k-points) to 5.3 min (24 atoms, 256 k-points) on 16 vCPUs, summing to 2.4 h.", "phonopy, phonon spectrum and thermal properties from given force constants (6 atoms): 2 s on 4 vCPUs (AMD EPYC).", "phonopy, phonon spectrum and thermal properties from given force constants (6 atoms): 1 s on 1 vCPU (Intel Xeon).", "phonopy, phonon density of states from given force constants (6 atoms): 1 s on 1 vCPU (Intel Xeon).", "phonopy, phonon dispersion from given force constants (6 atoms): 1 s on 1 vCPU (Intel Xeon).", "Together these used 39 vCPU-hours."]}}